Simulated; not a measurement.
{"formula": "CuMg9O10", "space_group": "C2/m", "property": "refractive index and optical absorption", "method": {"name": "r²SCAN by independent particles, moved to HSE06's gap, without excitons, local fields, phonons or spin–orbit coupling", "program": "dft", "known_error": "We have no test on magnets, and in our tests on 54 other crystals with direct gaps over 1.2 eV, it missed the refractive index measured below the gap by 3% on average."}, "notes": ["The onsets share the error of HSE06's gap. In our tests on nine magnetic oxides of copper, HSE06's gap was always wider than the measured one, by 1.4 eV on average.", "The remaining notes are on the crystal's structure and ground state.", "r²SCAN can choose the wrong magnetic order, or give one to a crystal that really has none."], "caution": "Some of these results are doubtful; see the notes after them.", "structure": {"cell": {"a": 12.826, "b": 2.993, "c": 9.899, "beta": 101.32}, "sites": [["Cu", "2a", 0, 0, 0], ["Mg", "2d", 0, 0.5, 0.5], ["Mg", "4i", 0.1009, 0, 0.3022], ["Mg", "4i", 0.1995, 0, 0.6004], ["Mg", "4i", 0.3023, 0, 0.898], ["Mg", "4i", 0.403, 0, 0.2004], ["O", "4i", 0.0498, 0, 0.6493], ["O", "4i", 0.1468, 0, 0.9523], ["O", "4i", 0.2517, 0, 0.2484], ["O", "4i", 0.3491, 0, 0.5487], ["O", "4i", 0.4468, 0, 0.8408]], "relaxed_in": "r²SCAN", "starting_structure": "a calculated one from the Materials Project"}, "values": {"refractive_index_at_long_wavelengths": 1.7, "electronic_permittivity": 2.89, "refractive_index_at_589_nm": 1.72, "refractive_index_at_589_nm_by_polarisation": {"at 22° from c": 1.71, "along b": 1.71, "at 11° from a": 1.74}, "birefringence_at_long_wavelengths": 0.032, "birefringence_at_589_nm": 0.037, "abbe_number": 49, "onset_of_direct_absorption_at_1_per_μm_eV": 4.28, "onset_above_band_gap_eV": 1.12, "onset_of_direct_absorption_at_10_per_μm_eV": 5.65, "direct_absorption_at_589_nm_per_μm": 0, "efficiency_of_an_ideal_solar_cell_0.5_μm_thick_by_direct_absorption_percent": 0.2}, "ground_state": {"method": "r²SCAN", "program": "dft", "energy_above_hull_meV_per_atom": 29, "magnetic_order": "antiferromagnetic"}, "notes_on_the_results": {"notes": ["Every transition is moved up by 2.50 eV, which makes the least direct gap 3.16 eV, as in HSE06. That is also its band gap.", "The transition across r²SCAN's least direct gap is forbidden or nearly so: its Kane energy 2|p|²/m is under 0.01 eV. No transition at that point up to 3.0 eV higher has a mean Kane energy of 1 eV.", "Direct absorption that is under 1 per μm, but can still matter in a thick piece, begins at the least direct gap of 3.16 eV.", "Some polarisation reaches 1 per μm at 4.27 eV, and at 4.85 eV all of them do, a spread of 0.59 eV.", "Up to 10 eV, the mean ε₂, smoothed, has peaks of 0.48 at 4.5 eV and 0.81 at 6.1 eV.", "Sunlight (AM1.5G) offers 1.2 mA/cm² above the band gap of 3.16 eV, of which a film 500 nm thick on a mirror, with no reflection at its front, absorbs 0.1. With only the radiative loss of a perfect absorber with that gap, a film's efficiency would be 0.2%. That is as uncertain as the absorption near the edge.", "The shift exceeds the gap that it corrects, so the strength of the absorption near the edge is uncertain. Where that absorption is strong, the index is uncertain too, even at long wavelengths. In a magnet one shift for all transitions is crude, and those within an ion's own shell, which colour many such crystals, are missing.", "The remaining notes are on the crystal's structure and ground state.", "Without a U, the gap in r²SCAN of a compound with moments on an open d shell can be several times too narrow."]}, "run_times": {"this_property": ["HSE06 single point with band energies (40 atoms, 40 k-points, bands at 3 k-points, spin-polarised): 5.8 min on 32 vCPUs (AMD EPYC).", "r²SCAN single point with independent-particle optics, 2 runs (40 atoms, 135 k-points, spin-polarised): 36 s (1 k-point for the optics, 48 empty bands) and 52 min (94 empty bands) on 16 vCPUs (AMD EPYC).", "Together these used 17 vCPU-hours."]}}